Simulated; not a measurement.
{"formula": "Gd2Co2Hg", "space_group": "Cmmm", "property": "Bader charges", "method": {"name": "r²SCAN, with Bader's analysis of the density", "program": "our DFT code", "known_error": "In our tests on over 100 crystals, our DFT code's and VASP's mean charges of an element differed by 0.01 e in the median, and by about 0.3 e at most, in perchlorates, where our DFT code's match a calculation with all the electrons."}, "notes": ["A Bader charge is not an oxidation state: in a salt it's usually smaller, and in an alloy it also counts how the atoms share the space.", "Our own script averages the atoms' charges, and gives any maximum of the density on a bond between two like atoms of a non-metal or metalloid to those atoms.", "Electrons between the atoms, as in an electride, count as an atom's unless the density has a maximum there.", "The values leave out spin–orbit coupling.", "The remaining notes are on the crystal's structure and ground state.", "r²SCAN puts the magnetic metals Cr, Fe and Co too low in energy beside many of their compounds, so one that has been made can seem unstable, most of all where that element is among its competing phases.", "r²SCAN can give a metal moments that are too large, or that the real one lacks, and can choose the wrong order."], "values": {"mean_charges_e": {"Gd": 1.43, "Co": -0.83, "Hg": -1.19}, "mean_basin_volumes_Å3": {"Gd": 18.7, "Co": 17.9, "Hg": 31.6}}, "structure": {"cell": {"a": 3.836, "b": 13.793, "c": 3.963}, "sites": [["Gd", "4i", 0, 0.1346, 0], ["Co", "4j", 0, 0.2907, 0.5], ["Hg", "2c", 0.5, 0, 0.5]], "relaxed_in": "r²SCAN", "starting_structure": "a calculated one, made by putting other elements into a structure from the Materials Project or the Crystallography Open Database and relaxing it with the learned potential PET-OMat"}, "ground_state": {"method": "r²SCAN", "program": "our DFT code", "energy_above_hull_meV_per_atom": 14, "magnetic_order": "ferrimagnetic"}, "run_times": {"this_property": ["Our DFT code, r²SCAN single point with Bader charges (5 atoms, 972 k-points, spin-polarised): 3.4 min on 4 vCPUs (Intel Xeon)."]}}